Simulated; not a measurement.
{"material": "amorphous SiO₂/largely crystalline HfO₂ with an oxide layer of 75% Ta and 25% Mo", "family": "dipole layers between amorphous silica and largely crystalline hafnia", "design": {"dopant": "Mo", "codopant": "Ta", "share": 75}, "added_cations_1e14_per_cm2": {"Mo": 1.81, "Ta": 5.44}, "method": "Learned potentials made this structure. NEP89 quenched the two films, and PET-MAD relaxed them, and then, with every mass set to 25 u, melted the middle of the stack at 5000 K, held it at 3200 K for 4.5 ps, cooled it to 1400 K in 9 ps and then to 100 K, and relaxed it. r²SCAN at 500 eV (PAW, Γ point, dipole correction) then relaxed it for up to 12 steps, towards 0.12 eV/Å. Atoms tagged 0 stayed where the potentials put them, and those tagged 2 moved as one body. The undoped stacks' and crystalline oxides' values were calculated beforehand in the DFT code, with the same PAW files. A threshold shift is the vacuum step of a blank, which is the same stack with a layer of HfO₂, less this stack's.", "check_against_measurements": "This method missed its check: for six elements, differences between mean shifts were 0.32 V off, where 0.25 was allowed and predicting no change gives 0.44. That supports a large change's direction, and not its size. The other quantities are unchecked. No measured shift was compared for Mo.", "limits": "There is no silicon channel, gate metal or fixed charge, and the layer was put at the interface by hand. The potentials have no explicit long-range electrostatics. PET-MAD's energies favour large dipoles more than r²SCAN's do, so it probably exaggerates differences between layers. The slab's free faces can set its gap. The melt's height is fixed by an assumed volume for each oxide, which the added thickness mostly repeats.", "note": "This is one small glass. Its step scatters from glass to glass by 0.6 to 1.2 V, depending on the layer, so only the mean of many is a prediction. A state's shares are as the DFT code divides it among the atoms, and another division would give other shares.", "zero_of_the_shifts": "The blank only adds HfO₂ to HfO₂, which should shift nothing, yet its vacuum step lies 0.26 ± 0.05 V from that of the stack with no layer, for an unknown cause. So the zero of these shifts is unsure by about that much, and those from the blank were mostly more negative than the measured ones.", "threshold_shift_of_all_cells_V": {"mean": -0.332, "standard_error": 0.071, "cells": 123, "mean_from_the_stack_with_no_layer": -0.061}, "r2SCAN": {"vacuum_step_hafnia_less_silica_eV": 0.518, "slab_gap_eV": 1.258, "highest_filled_state_shares": {"O": 0.96, "Si": 0.0, "Hf": 0.04, "Ta": 0.0, "Mo": 0.0}, "lowest_empty_state_shares": {"O": 0.39, "Si": 0.01, "Hf": 0.0, "Ta": 0.08, "Mo": 0.52}, "threshold_shift_V": -2.159, "largest_force_left_eV_per_angstrom": 0.068, "dopants": {"Mo": {"effective_coordination_number": 4.02, "oxygen_bond_angstrom": 1.781, "share_of_its_oxygens_on_Si": 0.11, "share_of_its_oxygens_on_Hf": 0.11}, "Ta": {"effective_coordination_number": 4.7, "oxygen_bond_angstrom": 1.914, "share_of_its_oxygens_on_Si": 0.27, "share_of_its_oxygens_on_Hf": 0.42}}, "Si_O_Si_bridges": 44, "oxygens_on_one_Si": 8, "O_O_bonds": 0}, "HSE06_on_that_structure": {"vacuum_step_hafnia_less_silica_eV": 0.574, "slab_gap_eV": 2.197}, "structure_from_the_learned_potentials": {"cell_angstrom": [10.5, 10.5, 30.0], "elements": "O O Si O Si O Si O O O O Si O Si O O Si O O O O O O Si O O O O Si O O O Si Si Si O O Si O O Si O Si O O Si Si O O Si O Si Si O Si Si O O O O O O O O O O O Si O O Si Si O O Hf Hf O O O Hf Hf O O O O Hf Hf O Hf O Hf Hf O O O O O O O Hf Hf O O O O O O O O O Hf Hf O O O Hf Hf O O Hf O Hf O O O O Hf O Hf Hf O Hf Hf O O O O O Hf O Hf O O O O O O O O O O Ta Ta O O O O Ta Ta O Mo O O Ta Mo O O O O O Ta O O", "tags": "00001100111011010101000000110000100001011011001110101111010001100100101011122122111212212221211121221111211112211212122221222111222112221212122111111111111111111111111111111", "positions_angstrom": [[2.664, 7.051, 7.464], [5.564, 3.476, 7.935], [6.219, 0.589, 6.965], [2.446, 10.055, 8.875], [5.373, 4.201, 11.628], [5.865, 0.407, 10.395], [6.163, 3.412, 6.434], [1.375, 8.033, 5.431], [7.773, 6.758, 13.99], [6.782, 6.744, 10.064], [9.862, 8.237, 11.62], [8.824, 4.387, 7.252], [10.071, 1.238, 15.207], [4.862, 4.069, 14.511], [7.292, 1.156, 8.077], [0.745, 5.777, 11.194], [5.41, 6.345, 5.941], [4.13, 7.162, 9.775], [6.736, 7.254, 5.632], [0.188, 10.216, 10.113], [0.376, 8.959, 7.682], [8.032, 5.595, 7.932], [9.531, 3.603, 8.493], [0.558, 3.048, 8.515], [3.46, 4.846, 8.513], [6.916, 9.828, 6.23], [4.914, 3.429, 13.001], [6.977, 4.107, 11.513], [0.179, 8.973, 6.084], [4.008, 6.889, 5.247], [3.392, 2.081, 8.535], [5.607, 4.732, 5.617], [0.622, 4.156, 11.312], [7.649, 8.38, 6.422], [3.836, 6.4, 8.39], [9.908, 4.815, 6.112], [5.872, 1.86, 5.968], [9.481, 9.744, 11.097], [5.21, 6.528, 7.54], [1.288, 7.899, 9.884], [8.191, 3.062, 11.637], [7.77, 8.082, 8.033], [5.384, 7.061, 10.803], [9.408, 6.737, 9.635], [9.162, 8.438, 5.785], [3.307, 0.58, 7.913], [7.959, 6.802, 8.966], [8.169, 9.887, 10.134], [9.251, 0.144, 12.421], [0.934, 4.253, 6.006], [1.49, 3.874, 12.667], [4.21, 3.451, 8.799], [7.328, 0.725, 9.699], [5.612, 0.134, 13.119], [1.067, 9.295, 9.093], [5.223, 10.074, 11.634], [0.987, 2.714, 5.385], [4.638, 3.491, 10.383], [1.383, 4.032, 7.536], [1.86, 5.415, 5.373], [4.829, 0.07, 7.661], [1.128, 3.273, 10.028], [8.012, 1.947, 10.494], [2.594, 0.757, 6.458], [7.766, 3.491, 6.453], [8.194, 2.48, 13.173], [0.278, 0.039, 5.577], [2.464, 6.873, 5.844], [5.494, 8.479, 11.581], [0.528, 1.597, 7.766], [0.083, 7.128, 10.642], [1.073, 1.298, 6.236], [7.649, 4.108, 19.976], [2.603, 4.779, 18.335], [9.184, 5.125, 20.552], [2.488, 8.632, 24.332], [1.017, 8.636, 22.939], [8.834, 3.52, 16.171], [8.988, 8.644, 22.732], [2.49, 1.631, 24.332], [8.126, 8.34, 20.824], [10.186, 10.276, 21.085], [6.514, 8.796, 19.694], [1.342, 10.384, 24.753], [5.16, 6.768, 21.225], [2.489, 5.129, 24.33], [10.405, 3.382, 23.217], [5.269, 3.379, 20.993], [7.742, 5.134, 24.316], [3.787, 6.881, 24.702], [5.152, 6.883, 23.227], [2.814, 0.236, 17.893], [3.786, 10.382, 24.707], [9.589, 5.74, 18.612], [7.6, 1.149, 20.461], [6.292, 0.701, 18.303], [8.988, 1.633, 22.734], [4.145, 9.24, 18.497], [1.02, 5.131, 22.934], [5.15, 10.383, 23.229], [2.897, 6.702, 18.373], [1.526, 6.717, 14.106], [4.959, 10.405, 21.06], [2.795, 7.231, 16.42], [3.734, 8.637, 22.746], [3.95, 1.757, 18.825], [2.583, 7.72, 20.22], [2.074, 1.998, 17.079], [8.362, 9.44, 14.532], [6.264, 8.634, 22.933], [5.153, 3.382, 23.226], [9.447, 1.594, 20.433], [10.169, 3.401, 21.057], [6.266, 1.631, 22.94], [0.906, 7.663, 18.327], [10.407, 6.883, 23.215], [5.892, 5.086, 20.058], [9.039, 6.886, 24.685], [6.596, 10.381, 24.751], [7.741, 8.634, 24.318], [8.992, 5.135, 22.732], [4.488, 8.442, 20.469], [1.342, 3.383, 24.753], [9.037, 10.386, 24.695], [3.738, 1.63, 22.746], [5.35, 4.128, 18.355], [6.064, 9.42, 17.807], [9.95, 1.961, 18.518], [7.744, 1.632, 24.322], [10.404, 10.386, 23.219], [3.786, 3.378, 24.702], [3.737, 3.338, 17.641], [5.685, 1.535, 20.131], [6.266, 5.134, 22.932], [6.597, 3.386, 24.748], [1.344, 6.88, 24.748], [10.157, 7.069, 21.093], [9.037, 3.384, 24.688], [0.794, 8.693, 20.18], [3.738, 5.129, 22.746], [0.106, 2.491, 16.77], [1.02, 1.634, 22.937], [6.598, 6.885, 24.746], [7.602, 6.515, 20.601], [8.342, 6.284, 16.339], [4.777, 6.72, 18.87], [5.045, 5.794, 11.772], [1.907, 9.817, 16.327], [9.563, 3.837, 11.464], [3.581, 10.304, 11.534], [1.042, 4.131, 15.943], [5.198, 1.006, 14.852], [8.299, 4.858, 15.063], [1.623, 10.261, 19.296], [9.891, 4.962, 14.095], [1.722, 9.281, 13.704], [4.7, 10.471, 16.223], [9.571, 7.362, 17.764], [1.569, 8.213, 15.449], [1.164, 1.2, 12.287], [2.383, 0.224, 12.874], [9.312, 8.627, 19.23], [7.056, 1.12, 15.146], [8.669, 0.845, 14.101], [7.656, 7.954, 15.273], [7.936, 8.503, 17.172], [4.741, 2.782, 15.597], [6.349, 4.648, 14.793], [5.983, 8.264, 15.545], [10.305, 7.845, 15.974], [1.445, 4.89, 14.3], [3.303, 1.168, 14.052], [3.442, 4.797, 14.696]]}, "structure_after_r2SCAN": {"cell_angstrom": [10.5, 10.5, 30.0], "elements": "O O Si O Si O Si O O O O Si O Si O O Si O O O O O O Si O O O O Si O O O Si Si Si O O Si O O Si O Si O O Si Si O O Si O Si Si O Si Si O O O O O O O O O O O Si O O Si Si O O Hf Hf O O O Hf Hf O O O O Hf Hf O Hf O Hf Hf O O O O O O O Hf Hf O O O O O O O O O Hf Hf O O O Hf Hf O O Hf O Hf O O O O Hf O Hf Hf O Hf Hf O O O O O Hf O Hf O O O O O O O O O O Ta Ta O O O O Ta Ta O Mo O O Ta Mo O O O O O Ta O O", "tags": "00001100111011010101000000110000100001011011001110101111010001100100101011122122111212212221211121221111211112211212122221222111222112221212122111111111111111111111111111111", "positions_angstrom": [[2.664, 7.051, 7.464], [5.564, 3.476, 7.935], [6.219, 0.589, 6.965], [2.446, 10.055, 8.875], [5.389, 4.184, 11.605], [5.874, 0.382, 10.35], [6.163, 3.412, 6.434], [1.375, 8.033, 5.431], [7.789, 6.734, 13.892], [6.783, 6.728, 10.051], [9.868, 8.234, 11.611], [8.824, 4.387, 7.252], [10.115, 1.231, 15.128], [4.863, 4.063, 14.454], [7.292, 1.156, 8.077], [0.749, 5.757, 11.156], [5.41, 6.345, 5.941], [4.135, 7.156, 9.772], [6.736, 7.254, 5.632], [0.186, 10.209, 10.097], [0.376, 8.959, 7.682], [8.032, 5.595, 7.932], [9.531, 3.603, 8.493], [0.558, 3.048, 8.515], [3.46, 4.846, 8.513], [6.916, 9.828, 6.23], [4.941, 3.385, 12.956], [6.987, 4.091, 11.441], [0.179, 8.973, 6.084], [4.008, 6.889, 5.247], [3.392, 2.081, 8.535], [5.607, 4.732, 5.617], [0.632, 4.137, 11.293], [7.649, 8.38, 6.422], [3.836, 6.4, 8.39], [9.908, 4.815, 6.112], [5.872, 1.86, 5.968], [9.482, 9.738, 11.085], [5.21, 6.528, 7.54], [1.294, 7.892, 9.877], [8.202, 3.051, 11.606], [7.77, 8.082, 8.033], [5.391, 7.048, 10.802], [9.415, 6.745, 9.624], [9.162, 8.438, 5.785], [3.307, 0.58, 7.913], [7.965, 6.802, 8.969], [8.179, 9.859, 10.103], [9.249, 0.173, 12.368], [0.934, 4.253, 6.006], [1.509, 3.833, 12.62], [4.21, 3.451, 8.799], [7.343, 0.702, 9.689], [5.638, 0.144, 13.047], [1.07, 9.288, 9.094], [5.228, 10.059, 11.593], [0.987, 2.714, 5.385], [4.633, 3.479, 10.37], [1.383, 4.032, 7.536], [1.86, 5.415, 5.373], [4.829, 0.07, 7.661], [1.154, 3.26, 10.007], [8.025, 1.921, 10.476], [2.594, 0.757, 6.458], [7.766, 3.491, 6.453], [8.193, 2.504, 13.144], [0.278, 0.039, 5.577], [2.464, 6.873, 5.844], [5.512, 8.466, 11.568], [0.528, 1.597, 7.766], [0.09, 7.121, 10.641], [1.073, 1.298, 6.236], [7.725, 4.03, 19.788], [2.674, 4.784, 18.193], [9.26, 5.031, 20.387], [2.555, 8.528, 24.15], [1.084, 8.531, 22.757], [8.847, 3.498, 16.055], [9.055, 8.539, 22.55], [2.556, 1.526, 24.15], [8.165, 8.267, 20.662], [10.214, 10.158, 20.912], [6.557, 8.708, 19.527], [1.409, 10.279, 24.571], [5.216, 6.671, 21.026], [2.556, 5.024, 24.148], [10.472, 3.277, 23.034], [5.36, 3.288, 20.817], [7.809, 5.03, 24.134], [3.854, 6.777, 24.52], [5.218, 6.779, 23.044], [2.832, 0.201, 17.79], [3.852, 10.277, 24.525], [9.679, 5.635, 18.439], [7.655, 1.029, 20.247], [6.264, 0.593, 18.119], [9.055, 1.529, 22.552], [4.134, 9.165, 18.342], [1.087, 5.027, 22.751], [5.216, 10.278, 23.047], [3.001, 6.697, 18.191], [1.521, 6.717, 13.982], [5.027, 10.314, 20.893], [2.872, 7.244, 16.23], [3.801, 8.532, 22.564], [3.959, 1.701, 18.726], [2.649, 7.646, 20.038], [2.1, 1.987, 16.945], [8.397, 9.442, 14.453], [6.331, 8.53, 22.751], [5.22, 3.278, 23.044], [9.496, 1.491, 20.307], [10.228, 3.308, 20.878], [6.333, 1.527, 22.758], [0.971, 7.601, 18.131], [10.474, 6.779, 23.033], [5.976, 5.004, 19.896], [9.106, 6.782, 24.502], [6.663, 10.276, 24.569], [7.808, 8.53, 24.136], [9.059, 5.03, 22.549], [4.548, 8.366, 20.325], [1.408, 3.279, 24.571], [9.104, 10.281, 24.513], [3.805, 1.525, 22.564], [5.407, 4.062, 18.194], [6.058, 9.306, 17.65], [10.011, 1.876, 18.386], [7.81, 1.527, 24.14], [10.47, 10.281, 23.037], [3.853, 3.274, 24.52], [3.765, 3.295, 17.556], [5.736, 1.442, 19.974], [6.333, 5.03, 22.75], [6.664, 3.282, 24.565], [1.411, 6.776, 24.566], [10.24, 6.967, 20.906], [9.104, 3.28, 24.505], [0.845, 8.587, 20.032], [3.805, 5.024, 22.564], [0.142, 2.491, 16.685], [1.087, 1.53, 22.755], [6.665, 6.78, 24.564], [7.678, 6.441, 20.452], [8.357, 6.235, 16.228], [4.888, 6.697, 18.633], [5.059, 5.774, 11.758], [1.867, 9.816, 16.225], [9.572, 3.817, 11.393], [3.596, 10.285, 11.463], [1.034, 4.201, 15.888], [5.209, 1.02, 14.776], [8.306, 4.823, 14.947], [1.646, 10.194, 19.168], [9.899, 4.939, 13.973], [1.771, 9.279, 13.61], [4.654, 10.427, 16.061], [9.627, 7.274, 17.632], [1.575, 8.212, 15.355], [1.162, 1.187, 12.191], [2.399, 0.238, 12.795], [9.37, 8.535, 19.074], [7.063, 1.109, 15.097], [8.68, 0.846, 14.074], [7.711, 7.932, 15.183], [7.972, 8.434, 17.056], [4.748, 2.783, 15.538], [6.338, 4.661, 14.705], [6.034, 8.273, 15.436], [10.296, 7.801, 15.818], [1.442, 4.905, 14.232], [3.312, 1.216, 13.945], [3.446, 4.791, 14.602]]}, "run_times": ["melt and quench of 2 cells with the learned potential PET-MAD, 64 runs (173 atoms): 2,261 to 5,002 s each on 4 vCPUs (AMD EPYC, Intel Xeon).", "r²SCAN relaxation, 128 runs (173 atoms): 143 to 1,154 s each on 16 vCPUs (AMD EPYC, Intel Xeon).", "HSE06 single point, 4 runs (173 atoms): 465 to 1,065 s each on 16 vCPUs (AMD EPYC, Intel Xeon)."]}